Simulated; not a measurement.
{"formula": "Al2Ge2O7", "space_group": "C2/c", "property": "point defect", "of": {"defect": "Dy on Al's site"}, "method": {"name": "r²SCAN supercell at one k-point, searched from several starting structures in PBEsol, corrected for its size, and set against HSE06's band edges, with the 4f electrons of Dy held in the core, as many as Dy³⁺ has", "program": "VASP 6.6.1, with our DFT code for the band edges and the permittivity, and pydefect 0.10.1 for the correction", "known_error": "This sort of defect wasn't checked systematically, but donors' levels deeper than 0.1 eV were 0.4 eV from measured ones on average, and anion vacancies' 0.6 eV; any level at which the 4f shell of Dy gains or loses an electron is missing, and so is any charge that needs one; formation energies were 0.5 eV off for Schottky and Frenkel pairs, nearly all in halides, and a like calculation of neutral oxygen vacancies was 0.8 eV off."}, "notes": ["Charges from +2 to −2 were calculated, in a supercell of 88 atoms whose images lie 9.8 Å apart. There, at one mean-value k-point, away from Γ, VASP relaxed 15 defect structures with PBEsol, and then, with r²SCAN, the best at each charge that the defect held. A relaxation stops, often at its first step in the second functional, once it is predicted to gain under 4 meV more in the first or 8 meV in the second, and that gain is counted. One that runs out of steps may have up to 50 meV left. The size correction (after Kumagai and Oba) uses a static permittivity of 6.1 to 9.1 by axis.", "The 4f electrons of Dy are held in the core, so any band edge, level or trapping that they would bring is left out.", "O₂ is taken as no richer than at 1000 K and 1 bar, and all else is at 0 K.", "The remaining notes are on the crystal's structure and ground state.", "The gap in r²SCAN is typically 20 to 30% too narrow, by our tests."], "caution": "Some of these results are doubtful; see the notes after them.", "structure": {"cell": {"a": 7.159, "b": 7.742, "c": 9.716, "beta": 110.5}, "sites": [["Al", "8f", 0.1706, 0.0769, 0.4788], ["Ge", "8f", 0.2406, 0.2518, 0.7945], ["O", "4e", 0, 0.6657, 0.25], ["O", "8f", 0.1008, 0.0831, 0.1026], ["O", "8f", 0.2111, 0.2723, 0.3714], ["O", "8f", 0.2135, 0.4314, 0.1016]], "relaxed_in": "r²SCAN", "starting_structure": "a measured one from the Crystallography Open Database"}, "values": {"host_band_gap_eV": 5.62, "stable_charges": [0], "further_charges_may_be_stable": true, "transition_levels": [], "formation_energy_with_fermi_level_at_valence_band_top_eV": {"0": 1.95}, "formation_energy_with_fermi_level_in_mid_gap_eV": 1.95, "growth_for_these_energies": {"favours_the_defect": "most", "chemical_potentials_from_elements_at_0_K_eV": {"Dy": -8.7, "Al": -6.67}, "in_equilibrium_with": ["the phases into which the crystal would decompose, in its place", "solid Dy₂Ge₂O₇ from the Materials Project"]}}, "ground_state": {"method": "r²SCAN", "program": "our DFT code", "energy_above_hull_meV_per_atom": 28, "magnetic_order": "none"}, "notes_on_the_results": {"notes": ["Aligned by the mean electrostatic potential, HSE06's valence-band top lies 0.86 eV below r²SCAN's, and its conduction-band bottom 0.30 eV above r²SCAN's, whose gap is 4.46 eV with the supercell's settings. Unless it is said below, a deep level stays put while those edges move, so its depth changes by that edge's shift.", "At a charge of 0, it has 5 O at 2.04 to 2.32 Å, where Al had 5 O at 1.74 to 1.92 Å, and lies 0.6 Å off the site, and one O atom has moved 0.8 Å away from the defect's site. At a charge of +1, with one unpaired electron and 70% of the atoms' spin on one O, it has 6 O at 2.13 to 2.51 Å, where Al had 5 O at 1.74 to 1.92 Å (of which 1 O is now 2.75 Å away), and lies 1.0 Å off the site, and one O atom has moved 1.1 Å off its site. At a charge of +2, with two unpaired electrons and 79% of the atoms' spin on three O, it has 6 O at 2.14 to 2.46 Å, where Al had 5 O at 1.74 to 1.92 Å (of which 1 O is now 3.05 Å away), and lies 1.2 Å off the site, and one O atom has moved 1.1 Å off its site.", "These energies put the crystal 28 meV per atom above its competing phases of other formulas, which is within the functional's error, so it is taken as level with them, which narrows the chemical potentials' range or fixes them.", "The following capture's numbers are only for information, and aren't settled, since the energy of one of its two charges isn't. At a charge of +1 the defect can capture an electron from the conduction-band bottom, which frees 4.44 eV. The atoms then rearrange, by 11.2 amu^½ Å in mass-weighted distance, and give 1.44 eV to phonons, so the emission peaks at 3.00 eV. Of that relaxation, 0.36 eV is the correction for the cell's size, mostly for the ions' polarisation beyond it. The motion and its forces are only those within the cell. An atom moves by 1.5 Å or more, so that distance is too long if a like site lies nearer. By the forces that set off that motion, the phonons' mean energy is 62 meV, and so the Huang–Rhys factor is 23. That makes the band 0.70 eV wide at half its height in the cold, and 0.77 eV at 300 K. The two states' parabolas cross 1.6 eV up, which is the classical barrier to capture without light. Any error in HSE06's gap passes into these energies.", "At a charge of +2 the last hole lies on the host, is repelled by the defect, and is bound by less than the valence-band top moves from r²SCAN to HSE06, so that charge isn't counted. At a charge of +1, but for the move of the valence-band top to HSE06's, holes are bound hardly more deeply than in the perfect crystal, if at all, and may lie on the host. So that charge isn't counted. Whether a charge more positive than 0 is stable isn't known, since that turns on an energy that this method can't give.", "These numbers aren't settled, and are only for information. With the Fermi level at the valence-band top, the formation energy came out at 0.09 eV at a charge of +2 and 0.77 eV at +1. Counted from the valence-band top, the runs put the level (+2/+1) at 0.68 eV and the level (+1/0) at 1.18 eV.", "Each charge's spin was chosen in PBEsol, at a k-point that splits degenerate levels, so a higher one may be the true one. An electron that might trap itself beside it wasn't sought. Only the nearest neighbours are listed, so longer bonds may be left out. HSE06 often makes so wide a gap too narrow, by a few tenths of an eV or, in the widest, by over 2 eV, so levels may lie further from one edge or both than is given, and one just inside the true gap may be missed. The edges' error also passes into the formation energies of charged states, and of those with a shallow or localised carrier."]}, "run_times": {"this_property": ["Our DFT code, r²SCAN single point (22 atoms, 45 k-points): 7 s on 4 vCPUs (AMD EPYC 9R45).", "Our DFT code, HSE06 single point with band energies (22 atoms, 30 k-points, bands at 1 k-point): 48 s on 16 vCPUs (AMD EPYC).", "Our DFT code, r²SCAN single point with band energies (22 atoms, 75 k-points, bands at 4 k-points): 14 s on 4 vCPUs (AMD EPYC).", "Our DFT code, r²SCAN DFPT Γ-point phonons, permittivity and Born charges with their ground state (22 atoms, 45 k-points, further k-points of its own for the field's response): 35 s on 16 vCPUs (AMD EPYC).", "pydefect, finite-size charge corrections, 17 runs: 2 to 3 s each on 4 vCPUs, summing to 36 s.", "Its runs, timed or not, include those on the perfect crystal, and any on an element, but not those behind its hull of competing phases."]}}